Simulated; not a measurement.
{"formula": "N2BrCl", "space_group": "C2/c", "property": "electric field gradients and quadrupole couplings", "method": {"name": "r²SCAN+rVV10", "program": "dft", "known_error": "In our tests on 74 crystals, 83 quadrupole couplings of various elements lay typically 10% from the measured ones, and within 25% four times in five, though small ones can be far off."}, "notes": ["The gradients are for atoms at rest. Vzz is the tensor's principal value of largest size. A coupling is the size of eQVzz/h, for the isotope's tabulated quadrupole moment Q (Stone, IAEA, INDC(NDS)-0833, 2021).", "The remaining notes are on the crystal's structure and ground state.", "The gap of a halide in r²SCAN+rVV10 is typically 25 to 35% too narrow, by our tests."], "structure": {"cell": {"a": 3.885, "b": 15.93, "c": 6.636, "beta": 95.38}, "sites": [["N", "8f", 0.1068, 0.0465, 0.8099], ["Br", "4c", 0.25, 0.25, 0], ["Cl", "4e", 0, 0.6539, 0.25]], "relaxed_in": "r²SCAN+rVV10", "starting_structure": "a calculated one from the Alexandria database"}, "values": {"sites": {"N": {"Vzz_1e21_V_per_m2": -11.4, "asymmetry": 0.0, "isotope": "14N", "quadrupole_coupling_size_MHz": 5.65, "highest_NQR_line_MHz": 4.25}, "Br": {"Vzz_1e21_V_per_m2": 129, "asymmetry": 0.05, "isotope": "79Br", "quadrupole_coupling_size_MHz": 961, "highest_NQR_line_MHz": 481}, "Cl": {"Vzz_1e21_V_per_m2": -25.9, "asymmetry": 0.44, "Vzz_axis": "at 90° to its shortest bond (to Br)", "isotope": "35Cl", "quadrupole_coupling_size_MHz": 51.2, "highest_NQR_line_MHz": 26.4}}}, "ground_state": {"method": "r²SCAN+rVV10", "program": "dft", "energy_above_hull_meV_per_atom": 18, "magnetic_order": "none"}, "notes_on_the_results": {"notes": ["By Löwdin's projections, Cl's p orbital along the axis of Vzz holds 1.99 electrons, and the two across it 1.55 each on average. These counts move charge from anions to cations, so they compare only between sites with like neighbours, and to about 0.03 electron. In our tests such counts followed large changes of a gradient, but not always those of about 10%."]}, "run_times": {"this_property": ["r²SCAN+rVV10 single point with electric field gradients (8 atoms, 200 k-points): 22 s on 4 vCPUs (Intel Xeon).", "r²SCAN+rVV10 single point (8 atoms, 200 k-points): 26 s on 4 vCPUs (Intel Xeon).", "Together these used 3.2 vCPU-minutes."]}}